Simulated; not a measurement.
{"material": "amorphous SiO₂/largely crystalline HfO₂ with an oxide layer of 50% Nd and 50% W", "family": "dipole layers between amorphous silica and largely crystalline hafnia", "design": {"dopant": "W", "codopant": "Nd", "share": 50}, "added_cations_1e14_per_cm2": {"Nd": 3.63, "W": 3.63}, "method": "Learned potentials made this structure. NEP89 quenched the two films, and PET-MAD relaxed them, and then, with every mass set to 25 u, melted the middle of the stack at 5000 K, held it at 3200 K for 4.5 ps, cooled it to 1400 K in 9 ps and then to 100 K, and relaxed it. r²SCAN in our DFT code at 500 eV (PAW, Γ point, dipole correction) then relaxed it for up to 12 steps, towards 0.12 eV/Å. Atoms tagged 0 stayed where the potentials put them, and those tagged 2 moved as one body. The undoped stacks' and crystalline oxides' values were calculated beforehand in our DFT code, with the same PAW files. A threshold shift is the vacuum step of a blank, which is the same stack with a layer of HfO₂, less this stack's. The learned potential is poor for open 4f shells, so it melted La in place of Nd, and only the DFT relaxation tells the two apart. There Nd is trivalent, with its 4f electrons held in the core, so their levels are left out of the gap.", "check_against_measurements": "This method missed its check: for six elements, differences between mean shifts were 0.32 V off, where 0.25 was allowed and predicting no change gives 0.44. That supports a large change's direction, and not its size. The other quantities are unchecked. No measured shift was compared for Nd. No measured shift was compared for W.", "limits": "There is no silicon channel, gate metal or fixed charge, and the layer was put at the interface by hand. The potentials have no explicit long-range electrostatics. PET-MAD's energies favour large dipoles more than r²SCAN's do, so it probably exaggerates differences between layers. The slab's free faces can set its gap. The melt's height is fixed by an assumed volume for each oxide, which the added thickness mostly repeats.", "note": "This is one small glass. Its step scatters from glass to glass by 0.6 to 1.2 V, depending on the layer, so only the mean of many is a prediction. A state's shares are as our DFT code divides it among the atoms, and another division would give other shares.", "caution": "Some of these results are doubtful; see the notes after them.", "zero_of_the_shifts": "The blank only adds HfO₂ to HfO₂, which should shift nothing, yet its vacuum step lies 0.26 ± 0.05 V from that of the stack with no layer, for an unknown cause. So the zero of these shifts is unsure by about that much, and those from the blank were mostly more negative than the measured ones.", "threshold_shift_of_all_cells_V": {"mean": -0.322, "standard_error": 0.081, "cells": 128, "mean_from_the_stack_with_no_layer": -0.058}, "r2SCAN": {"vacuum_step_hafnia_less_silica_eV": -1.041, "slab_gap_eV": 3.745, "highest_filled_state_shares": {"O": 0.95, "Si": 0.0, "Hf": 0.03, "W": 0.01, "Nd": 0.01}, "lowest_empty_state_shares": {"O": 0.4, "Si": 0.0, "Hf": 0.08, "W": 0.5, "Nd": 0.02}, "threshold_shift_V": -0.883, "largest_force_left_eV_per_angstrom": 0.152, "dopants": {"Nd": {"effective_coordination_number": 5.91, "oxygen_bond_angstrom": 2.395, "share_of_its_oxygens_on_Si": 0.19, "share_of_its_oxygens_on_Hf": 0.65}, "W": {"effective_coordination_number": 4.39, "oxygen_bond_angstrom": 1.829, "share_of_its_oxygens_on_Si": 0.15, "share_of_its_oxygens_on_Hf": 0.55}}, "Si_O_Si_bridges": 45, "oxygens_on_one_Si": 6, "O_O_bonds": 0}, "structure_from_the_learned_potentials": {"cell_angstrom": [10.5, 10.5, 30.0], "elements": "O O O O O Si O Si O O O O Si O Si O Si O Si O O O O Si O Si Si Si O Si O O O Si O Si Si O Si Si O O Si O O Si O Si O O O O O O O Si Si O O O O Si O O O O O O Si O O Si O O O O Hf O Hf Hf Hf Hf O O O O O O O Hf O O O O O O Hf O Hf Hf O O O O O O Hf O O O O Hf O Hf O O O Hf O Hf O O O O Hf O O O O O Hf Hf Hf O O Hf Hf O O Hf O Hf Hf Hf O O W W O O O O O W O O O O O Nd O Nd W O Nd O Nd O O O", "tags": "11101000101010011001111111101001000111111101001000110011101000000100001011211122222121222121112122121111212211212121222222112212221211111211211211111111111111111111111111", "positions_angstrom": [[2.996, 2.056, 9.802], [2.749, 7.614, 9.848], [5.3, 7.793, 10.586], [7.817, 4.798, 7.971], [9.962, 6.338, 12.681], [1.522, 1.25, 6.22], [5.402, 3.393, 7.714], [4.64, 0.647, 6.351], [6.418, 0.936, 12.525], [2.52, 8.545, 5.4], [4.316, 4.538, 9.764], [1.077, 5.396, 6.701], [4.074, 0.908, 9.279], [9.558, 6.74, 7.932], [8.636, 4.002, 6.815], [9.943, 0.928, 9.645], [3.81, 7.451, 11.105], [3.071, 0.876, 6.106], [10.462, 2.067, 8.573], [3.634, 0.692, 12.348], [3.8, 0.046, 19.021], [7.528, 7.049, 9.314], [4.8, 3.168, 12.051], [8.671, 5.666, 11.894], [0.846, 1.917, 11.705], [2.502, 9.951, 12.449], [5.009, 1.49, 11.891], [1.106, 8.886, 6.117], [7.482, 6.816, 11.839], [4.436, 5.568, 5.719], [0.708, 10.421, 5.657], [0.669, 3.198, 9.52], [4.964, 9.688, 5.718], [10.241, 6.297, 6.513], [1.336, 2.779, 5.614], [7.601, 10.303, 12.251], [3.916, 4.399, 11.324], [9.125, 0.416, 12.069], [8.284, 8.576, 14.79], [10.47, 0.622, 11.188], [3.971, 5.952, 11.838], [9.146, 5.297, 10.339], [2.011, 4.146, 6.247], [1.152, 9.998, 11.438], [1.316, 8.785, 7.744], [4.153, 4.334, 8.199], [7.776, 4.093, 16.233], [5.995, 3.208, 6.19], [0.04, 7.7, 5.735], [4.352, 5.691, 7.34], [7.635, 9.423, 13.601], [1.918, 10.007, 13.954], [7.597, 3.036, 6.084], [9.241, 5.176, 5.845], [3.082, 10.139, 9.378], [1.747, 2.764, 10.621], [6.922, 7.753, 10.64], [9.753, 3.099, 7.556], [7.343, 9.31, 10.982], [5.626, 4.54, 5.325], [3.855, 8.33, 7.639], [4.02, 8.399, 6.009], [4.667, 7.1, 5.273], [5.421, 1.825, 5.586], [1.115, 1.322, 7.765], [5.256, 1.097, 10.345], [2.792, 3.655, 7.6], [5.012, 0.698, 7.935], [2.661, 8.774, 8.661], [3.067, 4.83, 5.205], [8.013, 4.49, 12.741], [8.626, 5.834, 8.9], [5.918, 6.295, 17.084], [5.923, 5.59, 21.094], [2.25, 1.906, 24.794], [5.639, 8.208, 20.739], [4.045, 9.427, 20.656], [5.673, 0.245, 21.131], [7.5, 8.304, 24.367], [2.248, 5.718, 23.272], [0.5, 8.305, 24.37], [0.5, 3.053, 24.369], [7.5, 6.831, 22.979], [5.808, 3.259, 20.291], [0.499, 9.555, 22.785], [8.643, 1.724, 14.832], [0.5, 1.582, 22.979], [5.751, 7.159, 24.793], [0.5, 4.305, 22.786], [6.1, 6.822, 19.239], [9.248, 9.598, 24.74], [3.215, 2.262, 17.487], [3.258, 2.751, 20.048], [7.285, 8.764, 16.123], [9.249, 1.906, 24.793], [0.618, 2.525, 19.518], [4.0, 8.304, 24.37], [7.499, 1.581, 22.979], [7.323, 9.486, 20.668], [5.749, 5.717, 23.271], [5.341, 8.446, 18.121], [0.135, 7.728, 19.651], [7.645, 5.433, 18.96], [2.116, 5.26, 21.024], [2.249, 7.157, 24.795], [7.793, 8.097, 19.309], [5.749, 0.468, 23.268], [9.25, 7.157, 24.794], [9.734, 6.367, 16.501], [4.013, 5.955, 19.272], [3.998, 4.303, 22.788], [0.714, 9.25, 20.727], [7.499, 9.554, 22.783], [1.898, 6.598, 18.993], [3.998, 9.554, 22.786], [1.597, 7.803, 17.442], [2.247, 9.599, 24.743], [2.249, 0.468, 23.27], [0.5, 6.832, 22.98], [9.25, 0.469, 23.268], [5.75, 1.908, 24.794], [5.749, 4.349, 24.745], [0.476, 10.469, 19.153], [9.258, 5.382, 21.197], [7.5, 3.053, 24.37], [4.0, 1.581, 22.98], [1.325, 7.092, 14.706], [3.999, 6.83, 22.983], [7.497, 4.304, 22.786], [2.247, 4.348, 24.746], [7.597, 4.171, 20.577], [9.25, 5.718, 23.27], [9.212, 4.778, 17.649], [10.033, 3.149, 16.807], [9.118, 2.802, 21.014], [2.032, 8.81, 15.736], [4.112, 4.453, 20.638], [9.249, 4.347, 24.742], [2.25, 0.22, 21.107], [9.334, 1.399, 19.502], [5.75, 9.599, 24.742], [2.215, 1.313, 19.162], [0.304, 4.171, 20.712], [4.0, 3.053, 24.37], [9.755, 9.016, 15.279], [6.538, 1.687, 16.691], [8.239, 2.213, 16.478], [3.101, 3.678, 16.354], [9.293, 10.375, 21.102], [3.981, 8.73, 15.905], [3.292, 8.546, 12.195], [2.43, 5.085, 17.193], [2.499, 8.139, 20.371], [5.594, 7.916, 16.333], [9.178, 0.825, 17.352], [5.61, 7.141, 14.678], [1.408, 10.472, 16.562], [8.207, 2.975, 18.68], [7.541, 0.378, 19.287], [0.507, 1.348, 15.066], [4.672, 4.036, 15.641], [5.592, 1.568, 18.816], [10.234, 6.272, 14.587], [0.329, 5.184, 18.929], [6.592, 5.05, 14.446], [8.33, 6.961, 14.5], [9.637, 8.759, 17.741], [10.443, 4.589, 14.598], [2.365, 3.981, 11.46], [2.112, 3.09, 15.014]]}, "structure_after_r2SCAN": {"cell_angstrom": [10.5, 10.5, 30.0], "elements": "O O O O O Si O Si O O O O Si O Si O Si O Si O O O O Si O Si Si Si O Si O O O Si O Si Si O Si Si O O Si O O Si O Si O O O O O O O Si Si O O O O Si O O O O O O Si O O Si O O O O Hf O Hf Hf Hf Hf O O O O O O O Hf O O O O O O Hf O Hf Hf O O O O O O Hf O O O O Hf O Hf O O O Hf O Hf O O O O Hf O O O O O Hf Hf Hf O O Hf Hf O O Hf O Hf Hf Hf O O W W O O O O O W O O O O O Nd O Nd W O Nd O Nd O O O", "tags": "11101000101010011001111111101001000111111101001000110011101000000100001011211122222121222121112122121111212211212121222222112212221211111211211211111111111111111111111111", "positions_angstrom": [[2.988, 2.049, 9.792], [2.726, 7.605, 9.832], [5.28, 7.75, 10.532], [7.817, 4.798, 7.971], [10.006, 6.476, 12.559], [1.522, 1.25, 6.22], [5.402, 3.393, 7.714], [4.64, 0.647, 6.351], [6.425, 0.893, 12.498], [2.52, 8.545, 5.4], [4.3, 4.526, 9.761], [1.077, 5.396, 6.701], [4.074, 0.911, 9.277], [9.558, 6.74, 7.932], [8.636, 4.002, 6.815], [9.939, 0.917, 9.62], [3.797, 7.43, 11.077], [3.071, 0.876, 6.106], [10.462, 2.067, 8.573], [3.641, 0.687, 12.303], [3.969, -0.486, 18.627], [7.517, 7.038, 9.282], [4.819, 3.156, 12.018], [8.71, 5.708, 11.867], [0.833, 1.885, 11.685], [2.528, 9.941, 12.413], [5.024, 1.484, 11.874], [1.106, 8.886, 6.117], [7.466, 6.797, 11.8], [4.436, 5.568, 5.719], [0.708, 10.421, 5.657], [0.671, 3.195, 9.52], [4.964, 9.688, 5.718], [10.241, 6.297, 6.513], [1.336, 2.779, 5.614], [7.599, 10.265, 12.193], [3.912, 4.384, 11.325], [9.125, 0.347, 12.001], [8.336, 8.485, 14.669], [10.477, 0.588, 11.153], [3.938, 5.944, 11.815], [9.169, 5.309, 10.322], [2.011, 4.146, 6.247], [1.171, 9.977, 11.417], [1.316, 8.785, 7.744], [4.153, 4.334, 8.199], [7.89, 3.774, 16.026], [5.995, 3.208, 6.19], [0.04, 7.7, 5.735], [4.352, 5.691, 7.34], [7.653, 9.323, 13.503], [1.972, 9.972, 13.928], [7.597, 3.036, 6.084], [9.241, 5.176, 5.845], [3.095, 10.132, 9.377], [1.742, 2.746, 10.624], [6.897, 7.732, 10.602], [9.753, 3.099, 7.556], [7.307, 9.295, 10.916], [5.626, 4.54, 5.325], [3.855, 8.33, 7.639], [4.02, 8.399, 6.009], [4.667, 7.1, 5.273], [5.421, 1.825, 5.586], [1.115, 1.322, 7.765], [5.267, 1.109, 10.323], [2.792, 3.655, 7.6], [5.012, 0.698, 7.935], [2.661, 8.774, 8.661], [3.067, 4.83, 5.205], [8.157, 4.511, 12.743], [8.626, 5.834, 8.9], [6.36, 6.074, 16.759], [6.116, 4.98, 20.732], [2.458, 1.254, 24.414], [5.869, 7.619, 20.433], [4.23, 8.812, 20.223], [5.851, -0.348, 20.715], [7.708, 7.652, 23.987], [2.456, 5.065, 22.892], [0.708, 7.653, 23.99], [0.708, 2.401, 23.99], [7.708, 6.179, 22.599], [6.051, 2.637, 20.014], [0.707, 8.903, 22.405], [8.705, 1.464, 14.589], [0.708, 0.93, 22.6], [5.959, 6.507, 24.414], [0.708, 3.653, 22.407], [6.233, 6.22, 18.951], [9.456, 8.946, 24.361], [3.599, 1.986, 17.105], [3.505, 2.12, 19.583], [7.331, 8.68, 16.009], [9.457, 1.254, 24.413], [0.849, 1.958, 19.12], [4.208, 7.652, 23.991], [7.707, 0.929, 22.599], [7.509, 8.947, 20.294], [5.957, 5.065, 22.892], [5.151, 7.812, 17.985], [0.32, 7.185, 19.228], [7.848, 4.941, 18.668], [2.347, 4.633, 20.677], [2.457, 6.505, 24.416], [7.914, 7.613, 18.87], [5.956, -0.184, 22.889], [9.457, 6.505, 24.415], [9.907, 6.178, 16.345], [4.253, 5.295, 18.888], [4.205, 3.651, 22.408], [0.927, 8.676, 20.353], [7.707, 8.902, 22.404], [2.116, 6.103, 18.567], [4.206, 8.902, 22.406], [1.966, 7.548, 17.184], [2.455, 8.947, 24.364], [2.457, -0.184, 22.89], [0.708, 6.18, 22.6], [9.458, -0.183, 22.888], [5.957, 1.256, 24.414], [5.957, 3.697, 24.366], [0.596, 9.893, 18.783], [9.49, 4.788, 20.819], [7.707, 2.401, 23.99], [4.208, 0.929, 22.601], [1.471, 7.193, 14.541], [4.207, 6.178, 22.603], [7.705, 3.652, 22.406], [2.454, 3.696, 24.367], [7.816, 3.601, 20.225], [9.458, 5.066, 22.891], [9.432, 4.464, 17.351], [10.196, 2.893, 16.41], [9.35, 2.22, 20.67], [2.346, 8.782, 15.682], [4.298, 3.787, 20.26], [9.457, 3.695, 24.363], [2.454, -0.429, 20.713], [9.54, 0.878, 19.16], [5.958, 8.947, 24.363], [2.361, 0.718, 18.547], [0.551, 3.59, 20.33], [4.208, 2.401, 23.991], [9.826, 8.873, 15.14], [6.645, 1.302, 16.475], [8.298, 1.913, 16.247], [3.324, 3.364, 15.979], [9.484, 9.776, 20.73], [4.284, 8.875, 15.791], [3.325, 8.546, 12.162], [2.61, 4.764, 16.822], [2.697, 7.508, 20.029], [5.721, 7.733, 16.194], [9.416, 0.542, 16.986], [5.452, 6.953, 14.6], [1.819, 10.484, 16.586], [8.463, 2.54, 18.35], [7.753, -0.149, 18.896], [0.527, 1.139, 15.013], [4.817, 3.8, 15.138], [5.698, 1.008, 18.573], [10.416, 6.316, 14.42], [0.572, 4.66, 18.583], [6.739, 5.0, 14.45], [8.389, 6.867, 14.454], [9.668, 8.332, 17.525], [10.815, 4.674, 14.335], [2.367, 3.949, 11.471], [2.223, 2.703, 14.768]]}, "notes_on_the_results": {"known_limit": "Where our DFT code holds a lanthanide's 4f shell in the core, it uses pslibrary's PAW files with an added f projector. That projector was set by agreement with VASP, so a repeat in VASP isn't wholly independent. "}, "run_times": ["melt and quench of 2 cells with the learned potential PET-MAD, 64 runs (170 atoms): 2,180 to 5,684 s each on 4 vCPUs (AMD EPYC, Intel Xeon).", "r²SCAN relaxation in our DFT code, 128 runs (170 atoms): 143 to 1,262 s each on 16 vCPUs (AMD EPYC, Intel Xeon).", "HSE06 single point in our DFT code, 4 runs (170 atoms): 430 to 771 s each on 16 vCPUs (AMD EPYC, Intel Xeon)."]}